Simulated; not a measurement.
{"formula": "NaInThCl6", "space_group": "P-31c", "property": "band gap", "method": {"name": "HSE06, without phonons or spin–orbit coupling, but for the values that name the coupling", "program": "dft"}, "notes": ["The change that spin–orbit coupling makes to the gap is from HSE06 made self-consistent with it."], "structure": {"cell": {"a": 7.145, "c": 12.911}, "sites": [["Na", "2c", "1/3", "2/3", 0.25], ["In", "2b", 0, 0, 0], ["Th", "2d", "2/3", "1/3", 0.25], ["Cl", "12i", 0.0089, 0.3731, 0.6313]], "relaxed_in": "r²SCAN+rVV10", "starting_structure": "a calculated one from the Alexandria database"}, "values": {"band_gap_eV": 4.32, "gap_type": "indirect", "valence_top_at": "Γ", "conduction_bottom_at": "M", "least_direct_gap_eV": 4.51, "least_direct_gap_at": "Γ", "band_gap_with_spin_orbit_eV": 4.27, "least_direct_gap_with_spin_orbit_eV": 4.47}, "ground_state": {"method": "r²SCAN+rVV10", "program": "dft", "energy_above_hull_meV_per_atom": 57, "band_gap_eV": 3.45, "band_gap_with_spin_orbit_eV": 3.36, "magnetic_order": "none"}, "notes_on_the_results": {"on_the_method": {"known_error": "In our tests on ten ionic halides to which it gave 4 to 6 eV, HSE06 was 1.1 to 2.6 eV narrower than the measured band gap."}}, "run_times": {"this_property": ["HSE06 single point with band energies (18 atoms, 12 k-points, bands at 3 k-points): 19 s on 16 vCPUs (AMD EPYC).", "HSE06 single point (18 atoms, 12 k-points): 17 s on 16 vCPUs (Intel Xeon).", "HSE06+SOC single point (18 atoms, 12 k-points): 63 s on 16 vCPUs (AMD EPYC).", "Together these used 26 vCPU-minutes."]}}